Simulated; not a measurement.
{"formula": "MgThSe3", "space_group": "Cmcm", "property": "spin–orbit splittings at the band edges", "method": {"name": "r²SCAN with spin–orbit coupling", "program": "dft", "known_error": "In our tests on 11 semiconductors with no atom heavier than tellurium, r²SCAN's split-off energies were typically 5% under the measured ones (in Carrier and Wei, arXiv:cond-mat/0403409), while its gaps are usually too narrow, and its spin splittings have had only one test against measurement (Sakano et al., arXiv:1205.3005)."}, "notes": ["The bands, and so the gap, were made self-consistent with spin–orbit coupling, with no atom moved.", "The crystal has an inversion, which with time reversal keeps every level twofold, so no band's spins are split.", "Coordinates of k are in the reciprocal axes of the conventional cell.", "The remaining notes are on the crystal's structure and ground state.", "The gap in r²SCAN is typically 20 to 30% too narrow, by our tests."], "caution": "Some of these results are doubtful; see the notes after them.", "structure": {"cell": {"a": 4.053, "b": 12.912, "c": 9.37}, "sites": [["Mg", "4a", 0, 0, 0], ["Th", "4c", 0, 0.2515, 0.25], ["Se", "4c", 0, 0.916, 0.25], ["Se", "8f", 0, 0.3554, 0.5598]], "relaxed_in": "r²SCAN", "starting_structure": "a guess, made by putting other elements into another crystal's structure, and relaxing or resizing it with learned potentials"}, "values": {"r²SCAN_gap_without_the_coupling_eV": 1.2, "r²SCAN_gap_with_the_coupling_eV": 1.14, "valence_top_at": "Γ", "conduction_bottom_at": "zone-boundary point k = (0, 1, 0)", "valence_spin_splitting_meV": 0, "valence_spin_splitting_coefficient_α_eV_Å": 0, "conduction_spin_splitting_meV": 0, "conduction_spin_splitting_coefficient_α_eV_Å": 0}, "ground_state": {"method": "r²SCAN", "program": "dft", "energy_above_hull_meV_per_atom": 10, "magnetic_order": "none"}, "notes_on_the_results": {"notes": ["Without the coupling, the valence edge at Γ has three levels within 758 meV. With it, the second pair of levels there lies 601 meV lower than the first, and the third 990 meV lower. The closest fit to one threefold level has a split-off energy of 478 meV. That doesn't count as a value, since levels so far apart may be unrelated, and fit by chance.", "Without the coupling, the conduction edge isn't a threefold level that lies clear of the other bands, so it gets no split-off energy."]}, "run_times": {"this_property": ["r²SCAN+SOC single point with band energies (10 atoms, 48 k-points, with a search for the band edges over many further k-points): 14 s on 16 vCPUs (Intel Xeon)."]}}